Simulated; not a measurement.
{"formula": "ZrPd14In", "space_group": "P4/mmm", "property": "relaxed structure and formation energy", "method": {"name": "r²SCAN", "program": "dft", "known_error": "On alloys and other crystals with few anions or none in our tests, it missed measured formation enthalpies by 0.05 eV per atom and volumes by 1.5% on average. Its competing phases and elements may have used any of our builds. Put on one zero, their energies agreed within 0.13 meV per atom in nine of ten, but about one magnetic run in fifty ended in another state."}, "notes": ["A learned potential took the relaxation's first steps, and DFT finished it. No distortion of lower symmetry was looked for, except any that an order of spins or orbitals brings, so the crystal may be unstable against one.", "The hull is built from a list of measured and predicted phases of these elements, in the same method. Most of those were relaxed by a learned potential and then loosely by DFT, which in a few left the potential's cell as it was.", "In our tests the cohesive energies of 22 transition metals missed by 0.4 eV per atom on average, and a compound carries its elements' errors in proportion.", "The states at the Fermi level are averaged over about 0.1 eV.", "A label such as Pd1 counts that element's sites, in the structure's order.", "The formation energy is relative to ω-Zr (lower in r²SCAN than its usual form), fcc Pd (ferromagnetic in r²SCAN, unlike the real metal; the moments lower that metal by about 10 meV per Pd atom) and tetragonal In.", "Our list of phases has no other structure of this formula, so none was compared."], "values": {"formation_energy_eV_per_atom": -0.347, "energy_above_hull_meV_per_atom": 30, "cohesive_energy_eV_per_atom": 4.44, "band_gap_eV": 0.0, "states_at_fermi_level_per_eV_per_atom": 0.85, "unenhanced_sommerfeld_coefficient_mJ_per_K2_per_mol_of_atoms": 2.0, "density_g_per_cm3": 11.37, "volume_Å3_per_atom": 15.48, "magnetic_order": "none", "dimensions_of_bonding": 3, "is_polar": false, "nearest_neighbours_Å": {"Pd–Pd": 2.78, "Zr–Pd": 2.78, "Pd–In": 2.8}, "neighbours": {"Zr": "12 Pd (8 at 2.78 and 4 at 2.81 Å) [cuboctahedron]", "Pd1, Pd2 and Pd3": "12 Pd at 2.78 to 2.81 Å [cuboctahedron]", "Pd4": "8 Pd at 2.79 Å, 2 Zr at 2.81 Å and 2 In at 2.81 Å [cuboctahedron]", "Pd5": "10 Pd at 2.78 to 2.83 Å, 1 Zr at 2.78 Å and 1 In at 2.80 Å [cuboctahedron]", "In": "12 Pd (8 at 2.80 and 4 at 2.81 Å) [cuboctahedron]"}, "shortest_distances_of_other_pairs_Å": {"Zr–In": 3.97}, "lowest_mixture_of_other_formulas": [{"formula": "ZrPd8", "space_group": "I4/mmm", "share_of_atoms": 0.562, "formation_energy_eV_per_atom": -0.439, "structure_is_by_analogy": true}, {"formula": "Pd8In", "space_group": "I4/mmm", "share_of_atoms": 0.281, "formation_energy_eV_per_atom": -0.231, "structure_is_from": "Alexandria"}, {"formula": "Pd4In", "space_group": "I4/m", "share_of_atoms": 0.156, "formation_energy_eV_per_atom": -0.414, "structure_is_from": "our own calculations"}], "energy_above_that_mixture_meV_per_atom": 30}, "structure": {"cell": {"a": 5.621, "c": 7.838}, "sites": [["Zr", "1a", 0, 0, 0], ["Pd", "1b", 0, 0, 0.5], ["Pd", "1d", 0.5, 0.5, 0.5], ["Pd", "2e", 0, 0.5, 0.5], ["Pd", "2f", 0, 0.5, 0], ["Pd", "8r", 0.2483, 0.2483, 0.2506], ["In", "1c", 0.5, 0.5, 0]], "relaxed_in": "r²SCAN", "before_relaxation": {"source": "a calculated one from the Alexandria database", "space_group": "P4/mmm", "cell": {"a": 5.703, "c": 7.852}, "sites": [["Zr", "1a", 0, 0, 0], ["Pd", "1b", 0, 0, 0.5], ["Pd", "1d", 0.5, 0.5, 0.5], ["Pd", "2e", 0, 0.5, 0.5], ["Pd", "2f", 0, 0.5, 0], ["Pd", "8r", 0.2483, 0.2483, 0.2509], ["In", "1c", 0.5, 0.5, 0]]}}, "notes_on_the_results": {"notes": ["No lower state came from starting with parallel or opposed spins."]}, "run_times": {"relaxation_and_ground_state": ["The learned potential PET-MAD, first guess at the structure, which DFT may not use (16 atoms): 11 s on 4 vCPUs (AMD EPYC).", "r²SCAN single point, 22 runs (16 atoms): from 16 s (150 k-points, light settings) to 84 s (150 k-points, spin-polarised, light settings) on 4 vCPUs (Intel Xeon), summing to 17 min.", "r²SCAN single point, 2 runs (16 atoms): 13 s (150 k-points, spin-polarised, light settings) and 26 s (864 k-points) on 16 vCPUs (Intel Xeon).", "r²SCAN relaxation (16 atoms, 150 k-points, 4 steps): 9 s on 16 vCPUs (AMD EPYC).", "r²SCAN single point with band energies (16 atoms, 245 k-points, bands at 100 k-points): 24 s on 16 vCPUs (Intel Xeon).", "Together these used 87 vCPU-minutes."]}}